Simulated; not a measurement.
{"formula": "Na2SrBiH", "space_group": "P4/mmm", "property": "a calculation that gave no result", "of": {"calculation": "an absorption spectrum with spin–orbit coupling", "settings": {"gap": "HSE06", "wavelength": 589, "thickness": 500}}, "method": {"name": "an absorption spectrum with spin–orbit coupling, for the crystal as relaxed in r²SCAN+rVV10", "program": "dft"}, "notes": ["The remaining notes are on the crystal's structure and ground state.", "Without spin–orbit coupling, the gap in r²SCAN+rVV10 of a compound of Pb, Bi or Po can be far wider than the real one, as it is in PbTe and Bi₂Te₃.", "With spin–orbit coupling a gap in r²SCAN+rVV10 is usually too narrow, so it needn't be nearer the real one than the gap without."], "structure": {"cell": {"a": 4.847, "c": 5.194}, "sites": [["Na", "2e", 0, 0.5, 0.5], ["Sr", "1a", 0, 0, 0], ["Bi", "1c", 0.5, 0.5, 0], ["H", "1b", 0, 0, 0.5]], "relaxed_in": "r²SCAN+rVV10", "starting_structure": "a calculated one from the Alexandria database"}, "ground_state": {"method": "r²SCAN+rVV10", "program": "dft", "energy_above_hull_meV_per_atom": 24, "magnetic_order": "none"}, "notes_on_the_results": {"notes": ["With spin–orbit coupling r²SCAN's bands have no gap, against 0.56 eV without it, and a metal's spectrum with the coupling hasn't been set up here."]}, "run_times": {"this_calculation": ["r²SCAN single point, 2 runs (5 atoms): 5 s (5×5×5 k-mesh) and 6 s (320 k-points) on 4 vCPUs (Intel Xeon).", "r²SCAN single point with band energies, 2 runs (5 atoms, 192 k-points): 7 s (bands at 22 k-points) and 9 s (bands at 115 k-points) on 4 vCPUs (Intel Xeon).", "r²SCAN+SOC single point with band energies (5 atoms, 128 k-points, with a search for the band edges over many further k-points): 5 s on 16 vCPUs (Intel Xeon).", "Together these used 3.1 vCPU-minutes."]}}